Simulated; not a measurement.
{"formula": "RhSbO4", "space_group": "I4_1md", "property": "Seebeck coefficient against doping and temperature", "of": {"carriers": "electrons"}, "method": {"name": "Boltzmann equation at a constant relaxation time, on r²SCAN's bands with spin–orbit coupling", "program": "The DFT code and BoltzTraP2 26.3.1", "known_error": "In our tests on 18 doped crystals with gaps under 1 eV in r²SCAN, it missed 76 measured coefficients by 24 μV/K in the median, and nine in ten by under 100."}, "notes": ["BoltzTraP2 interpolated the bands from 113 k-points that symmetry leaves distinct, and misses further points near the edges by about 1 meV.", "Each mass is that of one parabolic band with as many electrons and the same conductivity or Seebeck coefficient. Those are of the electrons alone, and count the undoped crystal's own among them.", "The values without an axis are for grains of all orientations side by side.", "While one sign of carrier conducts, the coefficient depends on how the relaxation time changes with energy, and not on its length. The second set of values has scattering in proportion to the density of states, which in doped crystals missed measurements by more, nearly always falling short, and sometimes had the wrong sign.", "Doping only moves the Fermi level in the static crystal's bands, which is crude at 10²¹ per cm³. Phonon drag and polarons are left out, and whether the crystal can be so doped or so heated isn't calculated."], "caution": "Some of these results are doubtful; see the notes after them.", "structure": {"cell": {"a": 6.553, "c": 6.245}, "sites": [["Rh", "4a", 0, 0, 0], ["Sb", "4a", 0, 0, 0.4926], ["O", "8b", 0, 0.192, 0.7406], ["O", "8b", 0, 0.1924, 0.2511]], "relaxed_in": "r²SCAN", "starting_structure": "a calculated one from the Materials Project"}, "values": {"net_doping_per_cm3": [1e+18, 1e+19, 1e+20, 1e+21], "seebeck_coefficient_microvolt_per_K": {"300 K": [-399, -209, -66, -45], "600 K": [-487, -296, -127, -88], "900 K": [-392, -354, -194, -122]}, "seebeck_coefficient_with_scattering_by_density_of_states_microvolt_per_K": {"300 K": [-350, -166, -39, 37], "600 K": [-436, -243, -75, 48], "900 K": [-376, -286, -111, 30]}, "seebeck_coefficient_by_axis_microvolt_per_K": {"a": {"300 K": [-398, -208, -65, -45], "600 K": [-485, -294, -125, -89], "900 K": [-390, -352, -193, -124]}, "c": {"300 K": [-402, -211, -69, -45], "600 K": [-492, -301, -132, -84], "900 K": [-395, -359, -199, -117]}}, "conductivity_over_relaxation_time_1e18_per_ohm_m_s": {"300 K": [0.058, 0.58, 5.4, 34], "600 K": [0.057, 0.55, 5.2, 31], "900 K": [0.19, 0.54, 4.5, 27]}, "conductivity_over_relaxation_time_by_axis_1e18_per_ohm_m_s": {"a": {"300 K": [0.067, 0.66, 6.1, 37], "600 K": [0.064, 0.63, 5.8, 34], "900 K": [0.22, 0.6, 5.0, 30]}, "c": {"300 K": [0.042, 0.42, 4.1, 28], "600 K": [0.042, 0.41, 3.9, 25], "900 K": [0.15, 0.41, 3.5, 22]}}, "undoped_seebeck_coefficient_microvolt_per_K": {"600 K": -530, "900 K": -384}, "undoped_seebeck_coefficient_with_scattering_by_density_of_states_microvolt_per_K": {"600 K": -600, "900 K": -389}, "undoped_seebeck_coefficient_by_axis_microvolt_per_K": {"a": {"600 K": -530, "900 K": -384}, "c": {"600 K": -530, "900 K": -387}}, "undoped_conductivity_over_relaxation_time_1e18_per_ohm_m_s": {"600 K": 0.0089, "900 K": 0.17}, "undoped_conductivity_over_relaxation_time_by_axis_1e18_per_ohm_m_s": {"a": {"600 K": 0.01, "900 K": 0.19}, "c": {"600 K": 0.0065, "900 K": 0.13}}, "undoped_carriers_of_each_sign_per_cm3": {"600 K": 1.5e+17, "900 K": 3.2e+18}, "fermi_level_above_the_conduction_band_bottom_eV": {"300 K": [-0.05, 0.01, 0.15, 0.47], "600 K": [-0.16, -0.04, 0.14, 0.43], "900 K": [-0.2, -0.12, 0.09, 0.38]}, "conductivity_mass_in_electron_masses": {"300 K": [0.48, 0.49, 0.52, 0.83], "600 K": [0.51, 0.51, 0.54, 0.91], "900 K": [0.57, 0.58, 0.63, 1.0]}, "seebeck_mass_in_electron_masses": {"300 K": [0.48, 0.48, 0.49, 1.5], "600 K": [0.49, 0.49, 0.52, 1.5], "900 K": [0.58, 0.58, 0.66, 1.5]}, "highest_power_factor_over_relaxation_time_1e10_W_per_m_K2_s": {"300 K": 6.8, "600 K": 24, "900 K": 40}, "doping_at_that_power_factor_per_cm3": {"300 K": 1e+21, "600 K": 1e+21, "900 K": 1e+21}, "seebeck_coefficient_at_that_power_factor_microvolt_per_K": {"300 K": -45, "600 K": -88, "900 K": -122}, "with_a_coefficient_of_at_least_100_microvolt_per_K": {"highest_power_factor_over_relaxation_time_1e10_W_per_m_K2_s": {"300 K": 2.9, "600 K": 8.7}, "doping_at_that_power_factor_per_cm3": {"300 K": 3e+19, "600 K": 2e+20}, "seebeck_coefficient_at_that_power_factor_microvolt_per_K": {"300 K": -136, "600 K": -100}}, "gap_of_these_bands_eV": 0.74}, "ground_state": {"method": "r²SCAN", "program": "dft", "energy_above_hull_meV_per_atom": 0, "magnetic_order": "none"}, "notes_on_the_results": {"notes": ["The undoped crystal's own electrons and holes change the coefficient by 10 μV/K or more up to 10¹⁹ per cm³ at 900 K, and the second set's often at heavier doping and lower temperature too. Those values hang on the gap, and on giving electrons and holes the same relaxation time. r²SCAN usually makes a gap too narrow. HSE06 gives these bands a gap of 1.98 eV.", "The bands have a gap of 0.74 eV, against a gap of 0.74 eV without spin–orbit coupling.", "Within 0.3 eV of their bottom, the conduction bands have minima at Γ (one valley).", "The undoped values hang on the gap, and the coefficient above all on the assumption that electrons and holes have the same relaxation time. At 300 K the gap is too wide for the sums to give them.", "The highest power factor is sought among the dopings of 10¹⁷ to 10²¹ per cm³ that give the coefficient the carriers' own sign, and leave the Fermi level within 0.5 eV of the gap. At 300, 600 and 900 K it is still rising at one of those limits. At 300 and 600 K its coefficient is under 100 μV/K in size, so the carriers' own conduction of heat would leave a poor thermoelectric.", "The remaining notes are on the crystal's structure and ground state.", "An estimate puts this formula's other structure higher. It rests on a stored DFT result in the DFT code's r²SCAN+D4, shifted by a fit to the scale of the DFT code's r²SCAN. Only the shift depends on a structure that a learned potential relaxed.", "In our tests on compounds of Rh, Ir, Pd, Pt or Au with oxygen or a halogen, so narrow a gap in r²SCAN was typically 45 to 65% narrower than HSE06's, which may itself be too wide."]}, "run_times": {"this_property": ["r²SCAN+SOC single point with band energies, 3 runs (12 atoms, 192 k-points): from 13 s (bands at 19 k-points) to 24 s (bands at 98 k-points) on 16 vCPUs (AMD EPYC), summing to 53 s.", "BoltzTraP2, band interpolation and Boltzmann transport (12 atoms, 12 bands, 113 irreducible k-points): 8 s on 4 vCPUs (AMD EPYC).", "BoltzTraP2, band interpolation and search for valleys (12 atoms, 12 bands, 113 irreducible k-points): 3 s on 4 vCPUs (AMD EPYC).", "Together these used 15 vCPU-minutes."]}}